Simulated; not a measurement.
{"formula": "La6BiP2Se3", "space_group": "C2/m", "property": "plasma frequency and Fermi velocity", "method": {"name": "r²SCAN+rVV10", "program": "The DFT code and BoltzTraP2 26.3.1", "known_error": "In our tests on 28 metals, its plasma frequencies missed the measured ones by 13% in the median and were mostly too high, most of all in the magnets Fe and FeSn, at 1.7 and 2.6 times the measured."}, "notes": ["BoltzTraP2 interpolated the bands from 9182 irreducible k-points. The sums over the Fermi surface are at 300 K, without spin–orbit coupling. The plasma frequency is Drude's, unscreened. All electrons are taken to have one mean free path λ, which isn't calculated. Correlations that make electrons heavier are left out."], "structure": {"cell": {"a": 18.978, "b": 4.345, "c": 8.762, "beta": 103.13}, "sites": [["La", "4i", 0.1711, 0, 0.5747], ["La", "4i", 0.1724, 0, 0.1022], ["La", "4i", 0.4937, 0, 0.7343], ["Bi", "2a", 0, 0, 0], ["P", "4i", 0.3318, 0, 0.6644], ["Se", "2c", 0, 0, 0.5], ["Se", "4i", 0.3364, 0, 0.1667]], "relaxed_in": "r²SCAN+rVV10", "starting_structure": "a calculated one from the Alexandria database"}, "values": {"plasma_frequency_eV": 3.09, "rms_fermi_velocity_1e5_m_per_s": 5.26, "resistivity_times_mean_free_path_1e-16_ohm_m2": 28.5, "lowest_plasma_frequency_eV": 2.54, "highest_plasma_frequency_eV": 3.34, "resistivity_times_mean_free_path_along_best_axis_1e-16_ohm_m2": 24.6, "resistivity_times_mean_free_path_along_worst_axis_1e-16_ohm_m2": 40.1}, "ground_state": {"method": "r²SCAN+rVV10", "program": "dft", "energy_above_hull_meV_per_atom": 37, "magnetic_order": "none"}, "notes_on_the_results": {"notes": ["The plasma frequency is 3.34 eV along b, 3.31 at 4° from a and 2.54 at 4° from the normal to the ab plane, with a root mean square of 3.09. On their own k-mesh, these sums have 0.39 states per eV and atom at the Fermi level.", "The resistivity times λ is 24.6 × 10⁻¹⁶ Ω m² at 4° from a, 25.1 along b and 40.1 at 4° from the normal to the ab plane, with a harmonic mean of 28.5."]}, "run_times": {"this_property": ["r²SCAN+rVV10 single point with band energies, 18 runs (12 atoms, 150 k-points): from 19 s (bands at 69 k-points) to 2.1 min (bands at 1,530 k-points) on 16 vCPUs (AMD EPYC), summing to 24 min.", "BoltzTraP2, band interpolation and Boltzmann transport, 4 runs (12 atoms, 5 bands): from 3 s (69 irreducible k-points) to 8 s (1,171 irreducible k-points) on 4 vCPUs (AMD EPYC), summing to 17 s.", "BoltzTraP2, band interpolation and Boltzmann transport, 2 runs (12 atoms, 5 bands): 27 s (3,554 irreducible k-points) and 4.4 min (9,182 irreducible k-points) on 32 vCPUs.", "Together these used 8.9 vCPU-hours."]}}